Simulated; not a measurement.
{"formula": "CrTeSe", "space_group": "P3m1", "property": "one free layer's structure and bands, and the energy to peel it off the crystal", "method": {"name": "r²SCAN+rVV10", "program": "dft", "known_error": "Layers with moments or a Hubbard U are all but untested against measurement, and in our tests of r²SCAN+rVV10 on others its exfoliation energies lay within the wide scatter of measurements for three crystals and 35% under the one measurement for a fourth, and of gapless layers only graphene has been compared, whose work function it put 0.3 eV too low."}, "notes": ["Energies are for each Å² that the layer has in the crystal.", "The layer is polar, so its work functions are for its lower face and then its upper one, by the heights in its structure.", "The layer's values leave out spin–orbit coupling.", "The free layer keeps the order of spins that it has within the crystal, and no other was tried.", "r²SCAN can give a metal moments that the real one lacks, so the layer's may be false, and so may the bands that it has with them.", "The shortest contact between the crystal's layers is Te–Se.", "The layer was relaxed with about 14 Å of vacuum between its images, keeping its symmetry, and wasn't tested for distortions or unstable vibrations. Its cell is converged to about 0.3% by its stress, with any steps made between relaxations in fixed cells.", "The space group and the ground state are the bulk crystal's, as are the sizes of the errors in the later notes, though their warnings about the method hold for the layer too.", "The remaining notes are on the crystal's structure and ground state.", "Without a U, r²SCAN+rVV10 can turn an insulating sulfide or selenide with moments into a metal, as r²SCAN did GaV₄S₈ in our tests, though most such metals had no gap in HSE06 either.", "r²SCAN+rVV10 can give a metal moments that are too large, or that the real one lacks, and can choose the wrong order.", "r²SCAN's large moments on Cr made several metals' volumes over 5% too large in our tests."], "structure": {"free_layer": {"layer_group_in_its_standard_setting": "p3m1", "cell": {"a": 3.531, "b": 3.531, "gamma": 120.0}, "columns": ["element", "x", "y", "height_Å", "moment_within_its_sphere_μB"], "atoms": [["Cr", 0.0, 0.0, -0.262, 2.76], ["Te", 0.6667, 0.3333, 1.619, -0.16], ["Se", 0.3333, 0.6667, -1.619, -0.16]], "relaxed_in": "r²SCAN+rVV10"}, "bulk_crystal": {"cell": {"a": 3.62, "c": 6.16}, "sites": [["Cr", "1a", 0, 0, 0], ["Te", "1b", "1/3", "2/3", 0.2867], ["Se", "1c", "2/3", "1/3", 0.7874]], "relaxed_in": "r²SCAN+rVV10", "starting_structure": "a calculated one, made by putting other elements into a structure from the Materials Project or the Crystallography Open Database and relaxing it with the learned potential PET-OMat"}}, "values": {"exfoliation_energy_meV_per_Å2": 23.3, "exfoliation_energy_meV_per_atom": 88, "layer_band_gap_eV": 0.0, "layer_states_at_fermi_level_per_eV_per_atom": 0.36, "layer_work_function_eV": [5.9, 5.3], "layer_step_in_vacuum_level_eV": 0.61, "layer_magnetic_order": "ferromagnetic", "layer_net_moment_μB_per_formula_unit": 2.6, "layer_thickness_between_outermost_nuclei_Å": 3.24, "layer_strain_when_freed_percent": -2.5, "layer_spacing_in_the_crystal_Å": 6.16, "shortest_contact_between_layers_Å": 3.73}, "ground_state": {"method": "r²SCAN+rVV10", "program": "dft", "energy_above_hull_meV_per_atom": 75, "magnetic_order": "ferromagnetic"}, "run_times": {"this_property": ["r²SCAN+rVV10 single point, 6 runs (3 atoms, spin-polarised): from 16 s (225 k-points, cell with vacuum) to 89 s (2,475 k-points) on 4 vCPUs (AMD EPYC), summing to 4.5 min.", "r²SCAN+rVV10 single point (3 atoms, 2,475 k-points, spin-polarised): 46 s on 16 vCPUs (AMD EPYC).", "r²SCAN+rVV10 relaxation in a fixed cell, 4 runs (3 atoms, 225 k-points, spin-polarised, cell with vacuum): from 9 s (4 steps) to 11 s (5 steps) on 16 vCPUs (AMD EPYC), summing to 40 s.", "r²SCAN+rVV10 single point with band energies (3 atoms, 256 k-points, bands at 168 k-points, spin-polarised, cell with vacuum): 12 s on 16 vCPUs (AMD EPYC).", "Together these used 44 vCPU-minutes."]}}